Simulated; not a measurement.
{"formula": "La2(SeO3)3", "space_group": "P-1", "property": "orbital make-up of the electronic states", "method": {"name": "r²SCAN, with Löwdin's projections of the states", "program": "our DFT code", "known_error": "In our tests on 61 crystals, our DFT code and VASP agreed within 0.05 eV on a centre and 1 point on a share nine times in ten, but another choice of orbitals often changes a share by 10 to 60% of itself, and typically moves a centre by 0.1 eV, or by 0.3 for an early metal's d and 0.7 for a metal's p."}, "notes": ["Our DFT code projects the states on free atoms' orbitals, made orthogonal by Löwdin's method, and our own script averages over energy, so counts and shares are approximate.", "A shell's centre is the mean energy of the middle 80% of its filled states, over all its element's atoms, and its marks are the means around their 10% and 90% points. Its count includes its share of the bonds, so a formally empty shell has one too.", "What a shell has below the lowest energy that is counted, as in the 2s bands of N, O and F, is left out, so its count can be short.", "Energies are from the valence-band top, and states are counted down to −12 eV. A shell may have gaps between its marks, so its centre is a mean and needn't be a level. Weight in a distant band can pull a mark far out, and the centre too.", "The shares of the highest filled and the lowest empty state are means over any states that are degenerate with them. Those within 0.3 eV can differ, since a flatter band nearby can outweigh that state.", "The rest of the states lies in shells that aren't named, such as most elements' outer s, or in no orbital, as between the atoms. Most metals' empty p shells aren't projected on, so their neighbours' counts and shares take in part of that weight.", "The d shell of La is wide enough to take in part of the neighbours' states, so its weight in the filled states can be too high.", "The f shell of La is empty in the free atom, so its count is mixed in from other states, and its weight in the filled states depends much on the projection.", "r²SCAN puts the empty f levels of La too low, so their share of the lowest empty states can be too high.", "These states are calculated without spin–orbit coupling, which would split Se 4p.", "The remaining notes are on the crystal's structure and ground state.", "The gap in r²SCAN is typically 20 to 30% too narrow, by our tests."], "structure": {"cell": {"a": 7.209, "b": 8.109, "c": 9.386, "alpha": 70.54, "beta": 75.76, "gamma": 63.77}, "sites": [["La", "2i", 0.1303, 0.346, 0.3241], ["La", "2i", 0.2707, 0.6929, 0.8736], ["Se", "2i", 0.0528, 0.8196, 0.2589], ["Se", "2i", 0.3056, 0.2346, 0.9651], ["Se", "2i", 0.3688, 0.7787, 0.4927], ["O", "2i", 0.032, 0.3347, 0.5963], ["O", "2i", 0.1143, 0.2076, 0.1051], ["O", "2i", 0.1456, 0.7826, 0.6146], ["O", "2i", 0.1603, 0.0309, 0.8306], ["O", "2i", 0.1879, 0.436, 0.8336], ["O", "2i", 0.1889, 0.6646, 0.1469], ["O", "2i", 0.3252, 0.0073, 0.4233], ["O", "2i", 0.3977, 0.3362, 0.055], ["O", "2i", 0.4739, 0.3078, 0.3641]], "relaxed_in": "r²SCAN", "starting_structure": "a guess, made by putting other elements into another crystal's structure, and relaxing or resizing it with learned potentials"}, "values": {"filled_shells": {"La 5d": {"electrons_per_atom": 1.1, "centre_eV": -3.1, "lower_mark_eV": -6.2, "upper_mark_eV": -1.0}, "La 4f": {"electrons_per_atom": 0.2, "centre_eV": -2.01, "lower_mark_eV": -5.2, "upper_mark_eV": -0.5}, "Se 4p": {"electrons_per_atom": 2.1, "centre_eV": -4.6, "lower_mark_eV": -6.0, "upper_mark_eV": -1.1}, "O 2p": {"electrons_per_atom": 4.8, "centre_eV": -2.33, "lower_mark_eV": -5.4, "upper_mark_eV": -0.6}}, "shares_within_0.3_eV_of_the_valence_band_top_percent": {"O 2p": 73, "Se 4p": 12, "La 5d": 2, "La 4f": 1, "the rest": 13}, "shares_within_0.3_eV_of_the_conduction_band_bottom_percent": {"Se 4p": 42, "O 2p": 15, "La 4f": 13, "La 5d": 13, "the rest": 17}, "shares_of_the_highest_filled_state_percent": {"O 2p": 70, "Se 4p": 13, "La 5d": 2, "La 4f": 1, "the rest": 14}, "shares_of_the_lowest_empty_state_percent": {"Se 4p": 45, "O 2p": 15, "La 5d": 12, "La 4f": 8, "the rest": 19}}, "ground_state": {"method": "r²SCAN", "program": "our DFT code", "energy_above_hull_meV_per_atom": 8, "magnetic_order": "none"}, "notes_on_the_results": {"notes": ["The remaining notes are on the crystal's structure and ground state.", "The crystal lies 8 meV per atom above another structure of this formula, a measured one (COD 2010987) in space group Pnma."]}, "run_times": {"this_property": ["Our DFT code, r²SCAN single point with density of states (28 atoms, 48 k-points, 504-point k-mesh for the density of states): 1.9 min on 16 vCPUs (AMD EPYC)."]}}